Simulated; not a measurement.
{"film": "amorphous InGaZnO₄ of low density (4.75 g/cm³)", "defect": "none", "method": "Plane-wave PAW DFT in VASP 6.6.1, with the potentials In_d, Ga_d_GW, Zn, O and H, at 450 eV, in a periodic amorphous cell of about 72 metal atoms, made self-consistent at the one k-point (¼, ¼, ¼). Each run begins with a rough one in PBEsol, which in a charged cell gives a BRMIX warning, as it starts from neutral atoms. Every run is a single point at a structure that r²SCAN relaxed in our DFT code, in a cell that a learned potential had quenched. r²SCAN and LAK are meta-GGAs, and HSE06 is a screened hybrid. A shift is a core electron's binding energy, as XPS sees it, less its element's mean in the perfect cell. An initial-state shift has no hole, and is that of the depth of r²SCAN's 1s level, for the metals too. A shift with the hole comes from the cost in total energy of taking an electron from one atom's O 1s, In 3d, Ga 2p or Zn 2p shell and out of the cell, while the valence electrons relax, without spin, and the atoms and the other core electrons are held. That cost less the 1s level's depth is set against its mean over eight O, or two atoms of that metal, drawn at random from the perfect cell, and the difference is added to the initial-state shift. So a cell's drawn atoms of one element have the same mean shift in every method, and the methods' agreement on the metals is partly by construction. The crystals were relaxed in r²SCAN in VASP, and then run likewise. In, Ga and Zn count as bonded to O within 2.65, 2.35 and 2.5 Å, and to H within 2.45, 2.2 and 2.25, and H to O within 1.3.", "film's_making": "The film is modelled by 8 cubic, periodic and stoichiometric cells of 168 atoms, with no surface and no hydrogen of their own. A learned potential cooled each from a melt, at 10 K/ps from 1,900 to 700 K, in a swollen box that it then released, which left it less dense, with wider voids. r²SCAN relaxed the cells to zero pressure, though a cube keeps a shear stress of about 1 GPa, and aged them: it put a vacancy (neutral, and +2) or a proton at each O, or a hydride beside each metal atom, relaxed, undid that and relaxed again, and kept any form that was over 0.04 eV lower with no O–O or metal–metal bond. A wider search can still find lower ones. A sputtered or ALD film isn't made so, and its structure may differ.", "known_errors": "An initial-state shift can have the wrong sign beside a defect: in our first 450 or so defects, r²SCAN's hole added 0.4 to 1.0 eV at a hydroxyl, and took 0.3 to 1.0 eV from a metal with trapped electrons, 0.2 ± 0.1 from a hydride's metal and 0.1 ± 0.2 from an O beside a vacancy. Beside a charged defect that was alone, with no free carriers, the shifts would be roughly 0.2 eV higher for each positive charge and lower for each negative one, which can be 100% of them, and that isn't added. The few drawn atoms leave the zero of the shifts with a hole unsure by about 0.04 eV, or 8% of a shift of 0.5 eV. In five defects' cells, a cutoff of 600 eV or four k-points moved r²SCAN's shifts by at most 0.01 eV, or 2% of their mean size. Between gases, such shifts were within about 5% of those of PySCF with all electrons, though each metal had only two or three gases. No larger cell was tried, and no second code has repeated a film.", "lab_check": "Against hydroxyls' measured O 1s shifts in eight crystalline hydroxides and oxyhydroxides, r²SCAN's were 14% (0.16 eV) off on average, mostly too small, which passes our bar of 25%. LAK's and HSE06's were 12% off. In amorphous InGaZnO₄, ZnGa₂O₄ and ZnAl₂O₄, seven separations of O 1s from a metal's line, less the same in that metal's own oxide, were 92% (0.23 eV) off in r²SCAN, which misses that bar, though the sources themselves scatter by 0.1 to 0.3 eV. The shifts of metal–metal bonds in GaSe and InSe had the right sign and were 33% too small, but are too few for a test. No shift at a vacancy or a hydride was checked.", "series": "XPS shifts: perfect cells of amorphous InGaZnO₄ of low density (4.75 g/cm³)", "cell": {"name": "cell 4", "atoms": "In24 Ga24 Zn24 O96", "side_Å": 13.71, "film's_density_g/cm³": 4.75}, "atoms": [{"line": "In 3d of atom 9", "neighbours": "O at 2.06, 2.10, 2.14, 2.17 and 2.19 Å; nearest metal Zn at 3.08 Å", "initial-state_shift_in_r²SCAN_eV": -0.2, "shift_with_the_hole_eV": {"r²SCAN": -0.22, "LAK": -0.2, "HSE06": -0.23}}, {"line": "In 3d of atom 10", "neighbours": "O at 2.05, 2.07, 2.10, 2.13 and 2.22 Å; nearest metal Zn at 3.10 Å", "initial-state_shift_in_r²SCAN_eV": -0.27, "shift_with_the_hole_eV": {"r²SCAN": -0.24, "LAK": -0.26, "HSE06": -0.23}}, {"line": "Ga 2p of atom 29", "neighbours": "O at 1.82, 1.84, 1.87 and 1.88 Å; nearest metal Zn at 2.81 Å", "initial-state_shift_in_r²SCAN_eV": -0.11, "shift_with_the_hole_eV": {"r²SCAN": -0.07, "LAK": -0.08, "HSE06": -0.09}}, {"line": "Ga 2p of atom 35", "neighbours": "O at 1.79, 1.82, 1.85 and 1.95 Å; nearest metal Zn at 3.12 Å", "initial-state_shift_in_r²SCAN_eV": 0.26, "shift_with_the_hole_eV": {"r²SCAN": 0.23, "LAK": 0.24, "HSE06": 0.25}}, {"line": "Zn 2p of atom 66", "neighbours": "O at 1.87, 1.90 and 1.95 Å; nearest metal Ga at 3.21 Å", "initial-state_shift_in_r²SCAN_eV": 0.42, "shift_with_the_hole_eV": {"r²SCAN": 0.43, "LAK": 0.43, "HSE06": 0.46}}, {"line": "Zn 2p of atom 70", "neighbours": "O at 1.90, 1.91, 1.97 and 1.98 Å; nearest metal Zn at 2.91 Å", "initial-state_shift_in_r²SCAN_eV": -0.61, "shift_with_the_hole_eV": {"r²SCAN": -0.62, "LAK": -0.62, "HSE06": -0.65}}, {"line": "O 1s of atom 77", "neighbours_(and_how_many_O_each_metal_has)": "Ga at 1.81 Å (4 O), Ga at 1.89 Å (4 O), Zn at 2.04 Å (4 O)", "initial-state_shift_in_r²SCAN_eV": -0.35, "shift_with_the_hole_eV": {"r²SCAN": -0.23, "LAK": -0.26, "HSE06": -0.24}}, {"line": "O 1s of atom 79", "neighbours_(and_how_many_O_each_metal_has)": "Ga at 1.82 Å (4 O), Zn at 1.95 Å (4 O), In at 2.08 Å (5 O)", "initial-state_shift_in_r²SCAN_eV": 0.11, "shift_with_the_hole_eV": {"r²SCAN": 0.16, "LAK": 0.15, "HSE06": 0.18}}, {"line": "O 1s of atom 86", "neighbours_(and_how_many_O_each_metal_has)": "Ga at 1.82 Å (4 O), In at 2.19 Å (5 O), In at 2.22 Å (5 O)", "initial-state_shift_in_r²SCAN_eV": -0.42, "shift_with_the_hole_eV": {"r²SCAN": -0.57, "LAK": -0.55, "HSE06": -0.58}}, {"line": "O 1s of atom 119", "neighbours_(and_how_many_O_each_metal_has)": "Zn at 1.87 Å (3 O), In at 2.09 Å (5 O), In at 2.10 Å (5 O)", "initial-state_shift_in_r²SCAN_eV": 0.09, "shift_with_the_hole_eV": {"r²SCAN": -0.09, "LAK": -0.07, "HSE06": -0.09}}, {"line": "O 1s of atom 135", "neighbours_(and_how_many_O_each_metal_has)": "Ga at 1.84 Å (4 O), In at 2.08 Å (5 O), In at 2.13 Å (5 O)", "initial-state_shift_in_r²SCAN_eV": -0.12, "shift_with_the_hole_eV": {"r²SCAN": -0.17, "LAK": -0.16, "HSE06": -0.16}}, {"line": "O 1s of atom 139", "neighbours_(and_how_many_O_each_metal_has)": "Ga at 1.85 Å (4 O), Zn at 1.96 Å (4 O), In at 2.04 Å (5 O)", "initial-state_shift_in_r²SCAN_eV": -0.46, "shift_with_the_hole_eV": {"r²SCAN": -0.46, "LAK": -0.47, "HSE06": -0.49}}, {"line": "O 1s of atom 151", "neighbours_(and_how_many_O_each_metal_has)": "Ga at 1.81 Å (4 O), Ga at 1.86 Å (4 O), In at 2.08 Å (5 O)", "initial-state_shift_in_r²SCAN_eV": 0.33, "shift_with_the_hole_eV": {"r²SCAN": 0.51, "LAK": 0.51, "HSE06": 0.53}}, {"line": "O 1s of atom 155", "neighbours_(and_how_many_O_each_metal_has)": "Ga at 1.85 Å (4 O), Zn at 1.94 Å (4 O), In at 2.17 Å (5 O), In at 2.31 Å (5 O)", "initial-state_shift_in_r²SCAN_eV": 0.39, "shift_with_the_hole_eV": {"r²SCAN": 0.4, "LAK": 0.41, "HSE06": 0.4}}], "initial-state_shifts_of_all_its_atoms_in_r²SCAN_eV": {"In": {"atoms": 24, "standard_deviation": 0.35, "least": -0.71, "most": 0.71, "mean_by_neighbours,_where_three_or_more_have_them": {"the 4 with 4 O": 0.07, "the 19 with 5 O": -0.04}}, "Ga": {"atoms": 24, "standard_deviation": 0.28, "least": -0.56, "most": 0.46, "mean_by_neighbours,_where_three_or_more_have_them": {"the 22 with 4 O": 0.03}}, "Zn": {"atoms": 24, "standard_deviation": 0.39, "least": -0.61, "most": 0.65, "mean_by_neighbours,_where_three_or_more_have_them": {"the 22 with 4 O": -0.04}}, "O": {"atoms": 96, "standard_deviation": 0.4, "least": -0.96, "most": 0.94, "mean_by_neighbours,_where_three_or_more_have_them": {"the 11 with Ga2Zn": -0.11, "the 5 with GaZn2": -0.11, "the 10 with In2Ga": -0.02, "the 8 with In2GaZn": 0.42, "the 9 with In2Zn": -0.16, "the 3 with In2Zn2": -0.03, "the 3 with In3": -0.25, "the 11 with InGa2": 0.09, "the 20 with InGaZn": -0.08, "the 4 with InZn2": -0.19}}}, "mean_binding_energy_of_O_1s_less_a_metal_line's,_less_the_same_in_its_crystalline_oxide_eV": {"In 3d, against In₂O₃": {"r²SCAN": 0.06, "LAK": 0.08, "HSE06": 0.04}, "Ga 2p, against β-Ga₂O₃": {"r²SCAN": -0.14, "LAK": -0.1, "HSE06": -0.14}, "Zn 2p, against ZnO": {"r²SCAN": -0.26, "LAK": -0.19, "HSE06": -0.22}}, "mean_seconds_for_one_hole_on_16_vCPUs,_with_the_last_two_starting_from_r²SCAN's_orbitals": {"the start in PBEsol": 319, "r²SCAN": 537, "LAK": 633, "HSE06": 2730}, "run_times": ["r²SCAN ground state, with core levels and field gradients, in VASP (168 atoms): 566 s on 16 vCPUs (Intel Xeon).", "single points with a core hole in r²SCAN, then LAK, then HSE06, in VASP, 14 runs (168 atoms): 2,892 to 5,565 s each on 16 vCPUs (AMD EPYC, Intel Xeon).", "LAK ground state, with core levels and field gradients, in VASP (168 atoms): 1,324 s on 16 vCPUs (AMD EPYC).", "HSE06 ground state, with core levels and field gradients, in VASP (168 atoms): 2,520 s on 16 vCPUs (AMD EPYC)."]}